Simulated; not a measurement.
{"formula": "K4Ac3PuO8", "space_group": "R-3m", "property": "magnetic ground state among collinear orders", "method": {"name": "r²SCAN+U (U = 1 eV on Pu)", "program": "dft", "known_error": "Our tests don't give its error for the magnetic order of a compound of Np or Pu, and it can choose the wrong order, or give one to a crystal that really has none."}, "notes": ["The moments are spins alone, and a site's is that within a sphere whose radius is about 0.4 of its atom's shortest bond.", "The values with spin–orbit coupling rest on a further run, with no atom moved and the spins started along c. All the others leave it out. A small change in an actinide's spin doesn't show that the coupling matters little.", "The moments on plutonium are the spins alone, without the orbital moment, which opposes the spin and is usually as large or larger. The real moments on plutonium, and their order, may be quite different, or they may vanish. With five 5f electrons plutonium's real moment is about 1 μB at most, and with six it is zero, so a larger spin here doesn't mean a larger real moment.", "With spin–orbit coupling a gap in r²SCAN+U is usually too narrow, so it needn't be nearer the real one than the gap without."], "caution": "Some of these results are doubtful; see the notes after them.", "values": {"magnetic_order": "ferromagnetic", "kind_of_order_is_decided_in_this_method": false, "net_moment_μB_per_formula_unit": 5.0, "magnetisation_T": 0.19, "site_moments_μB": {"Pu": 4.47}, "with_spin_orbit": {"sizes_of_spin_moments_μB": {"Pu": 4.31}, "net_spin_moment_μB_per_formula_unit": 4.86}, "without_it_on_the_same_k_points": {"sizes_of_spin_moments_μB": {"Pu": 4.47}, "net_spin_moment_μB_per_formula_unit": 5.0}, "list_of_orders": [{"order": "parallel spins", "energy_meV_per_magnetic_atom": 0}, {"order": "spins opposed in none of the Pu–Pu pairs at 7.59 Å and all at 7.63 Å", "energy_meV_per_magnetic_atom": 0.0}, {"order": "spins opposed in 2/3 of the Pu–Pu pairs at 7.59 Å and 2/3 at 7.63 Å", "energy_meV_per_magnetic_atom": 0.0}, {"order": "spins opposed in 2/3 of the Pu–Pu pairs at 7.59 Å and 1/3 at 7.63 Å", "energy_meV_per_magnetic_atom": 0.1}]}, "structure": {"cell": {"a": 7.588, "c": 18.751}, "sites": [["K", "3a", 0, 0, 0], ["K", "9e", 0.5, 0, 0], ["Ac", "9d", 0.5, 0, 0.5], ["Pu", "3b", 0, 0, 0.5], ["O", "6c", 0, 0, 0.233], ["O", "18h", 0.1607, 0.8393, 0.5649]], "relaxed_in": "r²SCAN+U (U = 1 eV on Pu)", "starting_structure": "a calculated one from the Alexandria database"}, "ground_state": {"method": "r²SCAN+U", "program": "dft", "energy_above_hull_meV_per_atom": 15}, "notes_on_the_results": {"notes": ["By their coarse meshes of k-points, the list's energies can be several meV off.", "The magnetic order is undecided, since the lowest states are too close to rank with confidence. One of them has opposed spins and no net moment, and the values are for another. The spins lie 7.6 Å or more apart and hardly couple, so they would be paramagnetic at all but the lowest temperatures.", "This is the lowest state found from four collinear starts. The list's distances and energies, per Pu, are from rougher runs with fewer k-points, on the structure relaxed from parallel spins. With the full k-points, and relaxed only where that promised a gain, the best other state lies within 0.1 meV per Pu of it. The gap depends on the order: in r²SCAN+U and on the same k-points, another state, with opposed spins and no net moment, has a gap that is 0.06 eV wider.", "An order of the f orbitals shifts atoms by up to 0.01 Å, which is averaged out in the structure that is given.", "The electrons with a U may settle in several states, and this is the lowest that a search found in this cell. The orbitals with a U have less symmetry than the starting structure, and the atoms were free to follow. A run that starts from free atoms' orbitals, with high parallel spins, ends instead in a metal. That lies 30 meV per atom above the lowest state that a search of the orbitals finds, with both on a starting guess that a learned potential had relaxed and DFT hadn't."]}}